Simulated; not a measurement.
{"formula": "Pd4Ag3Au", "space_group": "I4/mmm", "property": "electric field gradients and quadrupole couplings", "method": {"name": "r²SCAN", "program": "our DFT code", "known_error": "These runs use's own PAW data, which differ from the ground state's."}, "notes": ["The gradients are for atoms at rest. Vzz is the tensor's principal value of largest size. A coupling is the size of eQVzz/h, for the isotope's tabulated quadrupole moment Q (Stone, IAEA, INDC(NDS)-0833, 2021). A site's number counts its element's sites in the structure's order.", "Spin–orbit coupling is left out, which can move the gradients at and beside Au. In our tests it moved some heavy elements' by next to nothing, and Bi's in Bi₂Se₃ by over half."], "caution": "Some of these results are doubtful; see the notes after them.", "values": {"sites": {"Pd": {"Vzz_1e21_V_per_m2": -2.22, "asymmetry": 0.51, "isotope": "105Pd", "quadrupole_coupling_size_MHz": 35.5, "highest_NQR_line_MHz": 10.2}, "Ag1": {"Vzz_1e21_V_per_m2": 0.29, "asymmetry": 0.0}, "Ag2": {"Vzz_1e21_V_per_m2": -1.6, "asymmetry": 0.0}, "Au": {"Vzz_1e21_V_per_m2": -4.94, "asymmetry": 0.0, "Vzz_axis": "along c", "isotope": "197Au", "quadrupole_coupling_size_MHz": 65.4, "highest_NQR_line_MHz": 32.7}}}, "structure": {"cell": {"a": 3.997, "c": 16.066}, "sites": [["Pd", "8g", 0, 0.5, 0.1251], ["Ag", "2a", 0, 0, 0], ["Ag", "4e", 0, 0, 0.25], ["Au", "2b", 0, 0, 0.5]], "relaxed_in": "r²SCAN", "starting_structure": "a calculated one from the Alexandria database"}, "ground_state": {"method": "r²SCAN", "program": "our DFT code", "energy_above_hull_meV_per_atom": 12, "magnetic_order": "none"}, "notes_on_the_results": {"notes": ["By Löwdin's projections in our DFT code, Au's d orbitals hold 9.75 electrons, and dxy + dx²−y² − (dxz + dyz)/2 − dz² is 0.00, with z along the axis of Vzz. These counts move charge from anions to cations, so they compare only between sites with like neighbours, and to about 0.03 electron. A positive imbalance makes Vzz more positive, but uneven p orbitals, which aren't counted, often outweigh it.", "The gradient at Pd is what is left of large parts that cancel. In our repeats of gradients over 0.3 × 10²¹ V/m² that passed our other checks, our DFT code's and VASP's sizes differed by over a quarter at 3 of 36 sites of Pd.", "The gradient at Au is less sure than the known error says. Those of linear gold(I) were 11 to 38% too small, and those of square-planar gold(III) up to 1.9 mm/s off, most of all where the measured one is near zero.", "At Pd, Ag1 and Ag2, a coarser mesh of k-points may change the gradient by up to a quarter, or by 0.04 × 10²¹ V/m² where it is small."]}, "run_times": {"this_property": ["Our DFT code, r²SCAN single point with electric field gradients (8 atoms, 3,087 k-points): 82 s on 4 vCPUs (Intel Xeon).", "Our DFT code, r²SCAN single point with electric field gradients on a coarser k-mesh as a check (8 atoms, 1,600 k-points): 37 s on 4 vCPUs (Intel Xeon).", "Our DFT code, r²SCAN single point (8 atoms, 675 k-points): 20 s on 4 vCPUs (AMD EPYC).", "Together these used 9.3 vCPU-minutes."]}}